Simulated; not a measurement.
{"material": "amorphous Zn₇₉Ga₂₁ oxide", "family": "amorphous oxide semiconductors", "design": {"base": "Zn", "second": "Ga", "second_percent": 21, "third": null, "third_percent": 0, "fourth": null, "fourth_percent": 0}, "nominal_atomic_percent": {"Ga": 9.98, "O": 52.49, "Zn": 37.53}, "method": "One cell of this glass, which learned potentials quenched from the melt and DFT then relaxed. One cell's values scatter about the glass's. Springs kept the hot anions from pairing. So fast a quench leaves more disorder than a real glass has, and the composition may really crystallise or unmix. VASP then calculated the cells in r²SCAN+rVV10 at one k-point, without spin. A cell counts as relaxed if no force is over 0.15 eV/Å. A learned potential proposes how the ions follow a strain or a field, and directions in which it slides are pinned. That can leave one cell's modulus a fifth too high. The moduli are Voigt's averages, an upper bound. Neighbours are counted within 1.32 times the cation's usual distance to its three nearest anions, and their means are over the cations. The mean bond length averages each kind of bond's median. The formation energy is from the elements' crystals and molecules, whose runs had their own cutoff and k-meshes, with no correction. The electrons' responses are plain r²SCAN's. The spectrum is of independent electrons on a finer mesh, with the empty bands raised by HSE06's shift. Tauc's line is fitted where α is 30,000 to 200,000 per cm, and no gap is given where it ends well below the cells' lowest transitions. The index is at 633 nm, from ε∞ in a finite field, with that spectrum's dispersion.", "check_against_measurements": {"summary": "Against measurements on dense films and bulk glasses of oxides and oxynitrides, this method's mean error, and its root-mean-square error in a change, were: density 1% low and 5% (45 cases); Young's modulus 18% low and 21% (29 cases); index 1% high and 3% (34 cases); dielectric constant κ 3% low and 37% (76 cases); Tauc gap 13% low and 23% (31 cases, and 1 with no value). Over amorphous materials of all sorts, they were 1% high and 2% for 50 bond lengths, and 1% high and 13% for 53 coordination numbers. No formation energy or thermal conductivity was compared.", "properties": {"density": {"bar": "met", "least_change_taken_as_resolved": "12%"}, "Young's modulus": {"bar": "missed, with an error in a change of 21% (23% among films), against a bar of 11% and 64% for predicting no change", "least_change_taken_as_resolved": "26%"}, "refractive index": {"bar": "missed, with an error in a change of 4.1% among films, against a bar of 3.5% and 19% for predicting no change", "least_change_taken_as_resolved": "7%"}, "dielectric constant κ": {"bar": "missed, with an error in a change of 37% (45% among films), against a bar of 15% and 90% for predicting no change", "least_change_taken_as_resolved": "57%"}, "mean bond length": {"bar": "missed, with an error in a change of 2.7% among films, against a bar of 2% and 22% for predicting no change", "least_change_taken_as_resolved": "4%"}, "mean coordination number": {"bar": "missed, with an error in a change of 13% (15% among films), against a bar of 10% and 69% for predicting no change", "least_change_taken_as_resolved": "17%"}}}, "atoms_in_the_cell": {"Ga": 10, "O": 53, "Zn": 38}, "density_g_per_cm3": 5.263, "youngs_modulus_gpa": 78.414, "mean_coordination": 4.0, "mean_bond_length_angstrom": 1.948, "formation_energy_ev_per_atom": -1.648, "bulk_modulus_gpa": 70.061, "shear_modulus_gpa": 29.85, "failures": [], "structure_from_the_learned_potential": {"cubic_cell_side_angstrom": 10.896, "positions_angstrom": {"Ga": [[3.054, 7.83, 5.511], [9.353, 6.726, 5.741], [3.324, 4.958, 10.365], [10.392, 4.269, 9.081], [6.9, 7.168, 1.837], [2.715, 3.636, 2.146], [5.324, 8.542, 7.736], [4.353, 2.424, 10.216], [6.906, 4.548, 5.731], [7.6, 3.559, 8.585]], "O": [[4.326, 1.34, 0.738], [0.371, 10.094, 5.626], [2.549, 5.177, 1.098], [1.811, 0.213, 10.421], [6.309, 3.813, 7.293], [9.503, 10.786, 0.153], [0.412, 9.614, 2.565], [7.566, 1.812, 9.086], [10.832, 5.719, 10.063], [1.906, 3.875, 3.841], [10.387, 7.109, 7.212], [10.354, 2.788, 10.255], [2.93, 8.796, 3.974], [4.342, 3.232, 2.923], [4.807, 8.173, 5.99], [9.31, 8.047, 4.488], [7.409, 2.326, 1.142], [2.714, 3.263, 9.696], [7.582, 6.256, 5.87], [7.74, 4.85, 9.893], [5.031, 4.131, 10.511], [8.521, 8.017, 1.556], [4.077, 9.252, 9.019], [6.461, 10.339, 10.857], [10.103, 5.262, 4.874], [10.114, 10.404, 8.05], [0.813, 4.373, 7.656], [9.16, 3.995, 7.722], [4.97, 1.293, 5.514], [3.694, 3.957, 6.868], [3.093, 6.099, 8.983], [2.144, 8.065, 7.103], [5.911, 7.839, 3.215], [10.658, 2.146, 5.471], [1.792, 1.207, 7.782], [2.386, 0.824, 3.36], [7.709, 3.543, 4.38], [5.791, 6.828, 8.182], [5.355, 5.159, 4.824], [6.598, 9.885, 7.681], [7.176, 5.309, 2.16], [1.581, 2.431, 1.349], [10.122, 1.734, 2.81], [8.42, 8.153, 9.414], [10.351, 4.704, 2.151], [8.25, 0.297, 4.959], [0.774, 8.496, 9.497], [5.55, 0.097, 3.107], [2.291, 6.142, 5.284], [0.824, 6.978, 2.44], [4.646, 1.374, 8.711], [3.499, 9.347, 1.33], [5.99, 7.386, 0.257]], "Zn": [[6.867, 4.075, 0.531], [10.131, 7.31, 9.29], [1.548, 10.183, 4.149], [0.875, 5.581, 3.834], [7.052, 6.671, 9.641], [3.452, 4.533, 4.997], [8.115, 9.284, 0.152], [4.633, 5.395, 7.794], [0.186, 0.794, 6.82], [9.476, 9.834, 4.97], [0.559, 5.777, 0.944], [2.715, 0.39, 1.326], [0.951, 2.104, 3.853], [8.404, 9.64, 8.12], [2.564, 7.973, 9.099], [10.061, 8.035, 2.677], [8.827, 4.742, 3.235], [10.28, 0.102, 1.879], [10.406, 3.875, 6.214], [8.629, 1.621, 10.676], [6.419, 0.311, 4.892], [1.403, 6.156, 7.159], [5.901, 4.245, 3.13], [3.031, 0.094, 8.805], [8.938, 1.973, 4.377], [4.941, 9.023, 0.017], [6.133, 0.872, 1.39], [0.392, 8.925, 7.261], [6.293, 0.345, 9.097], [1.289, 2.054, 10.284], [4.918, 2.37, 7.013], [4.183, 1.442, 3.769], [10.537, 3.011, 1.374], [0.122, 10.263, 9.88], [2.057, 8.373, 2.105], [4.652, 9.278, 3.007], [6.071, 7.11, 4.946], [2.237, 3.048, 7.729]]}}, "structure_relaxed_by_dft": {"cubic_cell_side_angstrom": 10.833, "positions_angstrom": {"Ga": [[3.041, 7.841, 5.52], [9.34, 6.686, 5.763], [3.299, 4.953, 10.253], [10.234, 4.259, 8.99], [6.844, 7.118, 1.818], [2.678, 3.623, 2.145], [5.327, 8.485, 7.694], [4.336, 2.429, 10.178], [6.889, 4.566, 5.761], [7.544, 3.486, 8.509]], "O": [[4.295, 1.473, 0.86], [0.288, 10.081, 5.466], [2.583, 5.163, 1.083], [1.854, 0.254, 10.336], [6.202, 3.789, 7.281], [9.468, 10.693, 0.104], [0.413, 9.562, 2.452], [7.597, 1.715, 8.899], [0.0, 5.651, 9.963], [1.812, 3.898, 3.814], [10.415, 7.063, 7.221], [10.242, 2.749, 10.142], [2.893, 8.725, 3.929], [4.255, 3.275, 3.092], [4.804, 8.223, 5.938], [9.326, 7.981, 4.466], [7.37, 2.302, 1.056], [2.692, 3.243, 9.636], [7.561, 6.275, 5.893], [7.81, 4.784, 9.812], [5.044, 4.155, 10.35], [8.468, 7.961, 1.547], [4.102, 9.209, 8.975], [6.438, 10.293, 10.813], [10.055, 5.252, 4.814], [10.189, 10.23, 8.028], [0.771, 4.299, 7.608], [9.034, 4.023, 7.561], [4.778, 1.103, 5.597], [3.63, 3.901, 6.8], [3.023, 6.077, 8.838], [2.152, 8.161, 7.133], [5.889, 7.827, 3.197], [10.565, 2.112, 5.42], [1.837, 1.135, 7.639], [2.346, 0.847, 3.314], [7.626, 3.544, 4.375], [5.765, 6.758, 8.128], [5.332, 5.186, 4.863], [6.629, 9.809, 7.6], [7.1, 5.265, 2.152], [1.487, 2.455, 1.356], [9.963, 1.737, 2.782], [8.43, 8.079, 9.347], [10.167, 4.728, 2.017], [8.122, 0.318, 5.067], [0.896, 8.314, 10.012], [5.536, 0.109, 3.146], [2.301, 6.13, 5.36], [0.854, 6.933, 2.427], [4.642, 1.354, 8.703], [3.51, 9.323, 1.297], [5.96, 7.309, 0.214]], "Zn": [[6.862, 4.085, 0.519], [10.193, 7.324, 9.315], [1.525, 10.104, 4.044], [0.93, 5.657, 3.884], [7.068, 6.599, 9.55], [3.43, 4.479, 4.934], [8.086, 9.218, 0.137], [4.63, 5.308, 7.714], [0.192, 0.771, 6.751], [9.303, 9.785, 4.86], [0.572, 5.747, 0.92], [2.703, 0.415, 1.318], [0.887, 2.11, 3.782], [8.43, 9.562, 8.056], [2.539, 7.986, 9.127], [10.025, 7.965, 2.627], [8.773, 4.759, 3.24], [10.199, 0.128, 1.841], [10.371, 3.852, 6.13], [8.582, 1.56, 10.544], [6.289, 0.188, 5.024], [1.514, 6.079, 7.264], [5.873, 4.215, 3.185], [3.041, 0.075, 8.707], [8.817, 1.957, 4.383], [4.94, 8.962, 0.011], [6.105, 0.868, 1.429], [0.376, 8.862, 6.975], [6.27, 0.306, 9.028], [1.245, 2.07, 10.237], [4.837, 2.328, 6.975], [4.137, 1.411, 3.805], [10.356, 3.015, 1.334], [0.218, 10.117, 9.873], [2.015, 8.344, 1.928], [4.598, 9.241, 3.006], [6.052, 7.106, 4.929], [2.184, 2.989, 7.674]]}}, "run_times": ["melt and quench on the learned potential PET-MAD-S 1.6 (with VASP's single points, to correct its pressure), 6 runs (99 to 101 atoms): 1,704 to 5,502 s each on 16 vCPUs (AMD EPYC, Intel Xeon).", "r²SCAN+rVV10 relaxation in VASP, 6 runs (99 to 101 atoms): 1,482 to 2,496 s each on 16 vCPUs (AMD EPYC).", "r²SCAN response to a field in VASP, 4 runs (99 to 101 atoms): 1,394 to 3,527 s each on 16 vCPUs (AMD EPYC, Intel Xeon).", "r²SCAN+rVV10 force constants in VASP, 4 runs (99 to 101 atoms): 1,138 to 1,816 s each on 16 vCPUs (AMD EPYC, Intel Xeon).", "r²SCAN+rVV10 elastic constants in VASP, 6 runs (99 to 101 atoms): 2,047 to 2,779 s each on 16 vCPUs (AMD EPYC, Intel Xeon).", "HSE06 levels in VASP, 4 runs (99 to 101 atoms): 254 to 354 s each on 16 vCPUs (AMD EPYC, Intel Xeon).", "r²SCAN optical spectrum in VASP, 4 runs (99 to 101 atoms): 1,325 to 2,444 s each on 16 vCPUs (AMD EPYC, Intel Xeon)."]}